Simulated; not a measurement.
{"formula": "LaIn3Se6", "space_group": "P2_1/m", "property": "electric field gradients and quadrupole couplings", "method": {"name": "r²SCAN+rVV10", "program": "dft", "known_error": "In our tests on 74 crystals, 83 quadrupole couplings of various elements lay typically 10% from the measured ones, and within 25% four times in five, though small ones can be far off."}, "notes": ["The gradients are for atoms at rest. Vzz is the tensor's principal value of largest size. A coupling is the size of eQVzz/h, for the isotope's tabulated quadrupole moment Q (Stone, IAEA, INDC(NDS)-0833, 2021). A site's number counts its element's sites in the structure's order.", "Spin–orbit coupling is left out, which can move the gradients at and beside In. In our tests it moved some heavy elements' by next to nothing, and Bi's in Bi₂Se₃ by over half."], "caution": "Some of these results are doubtful; see the notes after them.", "structure": {"cell": {"a": 11.528, "b": 4.077, "c": 11.838, "beta": 113.28}, "sites": [["La", "2e", 0.2107, 0.25, 0.0582], ["In", "2e", 0.3319, 0.25, 0.4503], ["In", "2e", 0.6019, 0.25, 0.1712], ["In", "2e", 0.9771, 0.25, 0.704], ["Se", "2e", 0.1024, 0.25, 0.4552], ["Se", "2e", 0.2362, 0.25, 0.7928], ["Se", "2e", 0.5569, 0.25, 0.3909], ["Se", "2e", 0.5812, 0.25, 0.926], ["Se", "2e", 0.754, 0.25, 0.7324], ["Se", "2e", 0.9656, 0.25, 0.1065]], "relaxed_in": "r²SCAN+rVV10", "starting_structure": "a calculated one from the Alexandria database"}, "values": {"sites": {"La": {"Vzz_1e21_V_per_m2": 5.02, "asymmetry": 0.34, "isotope": "139La", "quadrupole_coupling_size_MHz": 25.0, "highest_NQR_line_MHz": 5.3}, "In1": {"Vzz_1e21_V_per_m2": 4.64, "asymmetry": 0.65, "Vzz_axis": "along c", "isotope": "115In", "quadrupole_coupling_size_MHz": 86.7, "highest_NQR_line_MHz": 13.9}, "In2": {"Vzz_1e21_V_per_m2": -3.92, "asymmetry": 0.9, "Vzz_axis": "along b", "isotope": "115In", "quadrupole_coupling_size_MHz": 73.3, "highest_NQR_line_MHz": 11.4}, "In3": {"Vzz_1e21_V_per_m2": 3.28, "asymmetry": 0.99, "isotope": "115In", "quadrupole_coupling_size_MHz": 61.2, "highest_NQR_line_MHz": 9.34}, "Se1": {"Vzz_1e21_V_per_m2": -12.8, "asymmetry": 0.15}, "Se2": {"Vzz_1e21_V_per_m2": -21.9, "asymmetry": 0.14}, "Se3": {"Vzz_1e21_V_per_m2": -9.2, "asymmetry": 0.52}, "Se4": {"Vzz_1e21_V_per_m2": -8.25, "asymmetry": 0.09}, "Se5": {"Vzz_1e21_V_per_m2": 3.29, "asymmetry": 0.57}, "Se6": {"Vzz_1e21_V_per_m2": -7.22, "asymmetry": 0.82}}}, "ground_state": {"method": "r²SCAN+rVV10", "program": "dft", "energy_above_hull_meV_per_atom": 24, "magnetic_order": "none"}, "notes_on_the_results": {"notes": ["By Löwdin's projections, In1's p orbital along the axis of Vzz holds 0.52 electrons, and the two across it 0.53 each on average; In2's p orbital along the axis of Vzz holds 0.53 electrons, and the two across it 0.53 each on average; In3's p orbital along the axis of Vzz holds 0.52 electrons, and the two across it 0.53 each on average. These counts move charge from anions to cations, so they compare only between sites with like neighbours, and to about 0.03 electron. In our tests an imbalance of under 0.2 electron followed the gradient poorly.", "Where the asymmetry is near 1, Vzz's sign and axis say little.", "The remaining notes are on the crystal's structure and ground state.", "At its size, the gap in r²SCAN+rVV10 is typically 20 to 40% too narrow, by our tests, and can be under half the real one."]}, "run_times": {"this_property": ["r²SCAN+rVV10 single point with electric field gradients (20 atoms, 84 k-points): 21 s on 16 vCPUs (AMD EPYC).", "r²SCAN+rVV10 single point (20 atoms, 84 k-points): 28 s on 16 vCPUs (AMD EPYC).", "Together these used 13 vCPU-minutes."]}}